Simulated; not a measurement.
{"formula": "(NH4)2TcCl6", "space_group": "Fm-3m", "property": "magnetic ground state among collinear orders", "method": {"name": "r²SCAN+rVV10", "program": "dft", "known_error": "On insulators without a U in our tests, it told rightly whether a magnet has a net moment or is an antiferromagnet in 124 of 135, missed measured ordered moments by 0.4 μB on average, and gave an order to 9 of 22 that really have none. Its competing phases and elements may have used any of our builds. Put on one zero, their energies agreed within 0.13 meV per atom in nine of ten, but about one magnetic run in fifty ended in another state."}, "notes": ["The moments are spins alone, and a site's is that within a sphere whose radius is about 0.4 of its atom's shortest bond. That holds only a third to three quarters of a 4d or 5d ion's spin.", "Without a U, the gap in r²SCAN+rVV10 of a compound with moments on an open d shell can be several times too narrow."], "caution": "Some of these results are doubtful; see the notes after them.", "structure": {"cell": {"a": 9.766}, "sites": [["N", "8c", 0.25, 0.25, 0.25], ["H", "32f", 0.3106, 0.3106, 0.3106], ["Tc", "4a", 0, 0, 0], ["Cl", "24e", 0.2417, 0, 0]], "relaxed_in": "r²SCAN+rVV10", "starting_structure": "a calculated one, made by putting other elements into a structure from the Materials Project or the Crystallography Open Database and relaxing it with the learned potential PET-OMat"}, "values": {"magnetic_order": "antiferromagnetic", "kind_of_order_is_decided_in_this_method": true, "net_moment_μB_per_formula_unit": 0.0, "site_moments_μB": {"Tc": [2.06, -2.06], "Cl": [0.04, -0.04]}, "list_of_orders": [{"order": "the ground state's order (spins opposed in 2/3 of the Tc–Tc pairs at 6.91 Å)", "energy_meV_per_magnetic_atom": -12.3}, {"order": "spins opposed in half of the Tc–Tc pairs at 6.91 Å", "energy_meV_per_magnetic_atom": -9.4}, {"order": "parallel spins", "energy_meV_per_magnetic_atom": 0}, {"order": "no moments", "energy_meV_per_magnetic_atom": 1505}]}, "ground_state": {"method": "r²SCAN+rVV10", "program": "dft", "energy_above_hull_meV_per_atom": 0}, "notes_on_the_results": {"notes": ["By their coarse meshes of k-points, the list's energies can be several meV off.", "Spins are opposed in 2/3 of the Tc–Tc pairs at 6.91 Å and in none at 9.77 Å. The spins form alternating (100) layers, 4.9 Å apart. With its spins parallel, the net moment is 3.00 μB per formula unit, which counts the spin outside the spheres too.", "This is the lowest state found from four collinear starts. The list's distances and energies, per Tc, are from rougher runs with fewer k-points, on the structure relaxed from parallel spins. With the two compared states relaxed and with the full k-points, this state lies 12.5 meV per Tc below parallel spins. In the list, the state at +1505 is a metal."]}}